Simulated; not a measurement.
{"formula": "HoCd2", "space_group": "P6/mmm", "property": "surface energy and work function", "of": {"face": "(0 0 0 1)", "termination": "half a plane of Ho, with 2 Cd at 1.72 Å beneath it as cut"}, "method": {"name": "r²SCAN on a slab", "program": "our DFT code", "known_error": "In our r²SCAN tests, work functions were 0.2 eV too low on average and up to 0.7 (37 faces of 16 crystals), and five elements' mean surface energies within 21% of measurement; compounds' are untested."}, "notes": ["The surface stress is rough: in our test on one face of a metal, it went from 0.8 to 1.9 N/m with the mesh and the thickness.", "The cut leaves half of one plane on each side, and a face that ends in a whole plane can have very different values.", "The cut breaks 29.0 Ho–Cd (3.31 Å), 9.7 Cd–Cd (3.45 Å) and 4.8 Ho–Ho (3.45 Å) bonds per nm², for the two new faces together.", "The slab is bare and stoichiometric. A learned potential (PET-OMat) chose its cut and starting positions, from which r²SCAN relaxed it. A reconstruction may have been missed, and no other thickness was tried.", "The remaining notes are on the crystal's structure and ground state.", "Ho is calculated as trivalent, with its 4f electrons held in the core, so their moment and levels are left out. Its PAW file is pslibrary's, regenerated with an added f projector that was set by agreement with VASP."], "caution": "The crystal's structure or ground state is in some doubt; see the notes after the results.", "structure": {"cell": {"a": 4.887, "c": 3.447}, "sites": [["Ho", "1a", 0, 0, 0], ["Cd", "2d", "1/3", "2/3", 0.5]], "relaxed_in": "r²SCAN", "starting_structure": "a calculated one from the Materials Project", "slab": {"atoms": 30, "thickness_A": 17.2, "surface_cell": {"a": 4.89, "b": 8.47, "gamma": 90.0}}}, "values": {"surface_energy_J_per_m2": 1.07, "work_function_eV": 2.87, "tensile_surface_stress_averaged_over_directions_N_per_m": 0.0, "outer_atoms_move_out_from_slab_middle_A": {"Ho": -0.35}}, "ground_state": {"method": "r²SCAN", "program": "our DFT code", "energy_above_hull_meV_per_atom": 0, "magnetic_order_without_4f_moments": "none"}, "notes_on_the_results": {"notes": ["Another cut of this face gives 1.09 J/m², as the mean of its two sides.", "The remaining notes are on the crystal's structure and ground state.", "Learned potentials relaxed some other structures of this formula and put them higher, and DFT didn't calculate them, so one may still be lower."]}, "run_times": {"this_property": ["The learned potential PET-OMat, first guess at the structure, which DFT may not use (3 atoms): 8 s on 4 vCPUs (Intel Xeon).", "The learned potential PET-OMat, screening and relaxations of candidate slabs, 3 runs (at most 112 atoms): from 20 s (1 face) to 95 s (11 faces) on 16 vCPUs (AMD EPYC), summing to 2.3 min.", "Our DFT code, r²SCAN relaxation in a fixed cell, 4 runs (cell with vacuum): from 15 s (12 atoms, 88 k-points, 4 steps) to 49 s (30 atoms, 40 k-points, 5 steps) on 16 vCPUs (AMD EPYC), summing to 1.8 min.", "Our DFT code, r²SCAN single point, 4 runs: from 13 s (6 atoms, 1,596 k-points) to 46 s (30 atoms, 84 k-points, cell with vacuum) on 16 vCPUs (AMD EPYC), summing to 1.9 min.", "Our DFT code, r²SCAN single point, 4 runs: from 9 s (3 atoms, 2,736 k-points) to 40 s (15 atoms, 144 k-points, cell with vacuum) on 4 vCPUs (AMD EPYC), summing to 1.7 min.", "Together these used 1.7 vCPU-hours.", "These runs were for 4 cuts of its faces together."]}}